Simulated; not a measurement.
{"formula": "Sr3Al2P4", "space_group": "Pnnm", "property": "refractive index and optical absorption", "method": {"name": "r²SCAN+rVV10 by independent particles, moved to HSE06's gap, without excitons, local fields, phonons or spin–orbit coupling", "program": "dft", "known_error": "In our tests on 54 crystals with direct gaps over 1.2 eV, it missed the refractive index measured below the gap by 3% on average, while Abbe numbers were about a quarter too high, and absorption near the edge was often only half the measured."}, "notes": ["The onsets share the error of HSE06's gap. In our tests on 150 semiconductors to which it gave 1 to 4 eV, HSE06 missed the measured gap by 0.3 eV on average, and was up to about 1 eV too narrow in ionic ones."], "caution": "Some of these results are doubtful; see the notes after them.", "structure": {"cell": {"a": 6.997, "b": 15.766, "c": 4.081}, "sites": [["Sr", "2a", 0, 0, 0], ["Sr", "4g", 0.3006, 0.2038, 0], ["Al", "4g", 0.1176, 0.421, 0], ["P", "4g", 0.2203, 0.5649, 0], ["P", "4g", 0.2718, 0.8446, 0]], "relaxed_in": "r²SCAN+rVV10", "starting_structure": "a guess, made by putting other elements into another crystal's structure, and relaxing or resizing it with learned potentials"}, "values": {"refractive_index_at_long_wavelengths": 2.71, "electronic_permittivity": 7.35, "refractive_index_at_589_nm": 3.03, "refractive_index_at_589_nm_by_polarisation": {"along a": 3.03, "along b": 3.03, "along c": 3.04}, "birefringence_at_long_wavelengths": 0.057, "birefringence_at_589_nm": 0.008, "abbe_number": null, "onset_of_direct_absorption_at_1_per_μm_eV": 1.86, "onset_above_band_gap_eV": 0.4, "onset_of_direct_absorption_at_10_per_μm_eV": 3.08, "direct_absorption_at_589_nm_per_μm": 1.1, "efficiency_of_an_ideal_solar_cell_0.5_μm_thick_by_direct_absorption_percent": 16.7}, "ground_state": {"method": "r²SCAN+rVV10", "program": "dft", "energy_above_hull_meV_per_atom": 29, "magnetic_order": "none"}, "notes_on_the_results": {"notes": ["Every transition is moved up by 0.38 eV, which makes the least direct gap 1.47 eV, as in HSE06. That is also its band gap.", "The transition across r²SCAN+rVV10's least direct gap, at Γ, is forbidden or nearly so: its Kane energy 2|p|²/m is under 0.01 eV. The first transition at that point whose mean Kane energy is 1 eV or more lies 0.81 eV higher.", "Direct absorption that is under 1 per μm, but can still matter in a thick piece, begins at the least direct gap of 1.47 eV.", "Some polarisation reaches 1 per μm at 1.83 eV, and at 2.32 eV all of them do, a spread of 0.50 eV. By axis, it is first reached at 2.12 eV along a, 2.32 eV along b and 1.83 eV along c. In between, the strongest absorption falls back to 1.9 per μm, at 2.13 eV.", "Up to 8 eV, the mean ε₂, smoothed by 0.1 eV, has a peak of 12 at 4.2 eV.", "Light of 589 nm lies above the direct gap, so the index there is the real part of a complex one, which we haven't tested and which can change fast with the wavelength. The mean index rises by 0.2092 from 656 to 486 nm, for an Abbe number of 9.7, which doesn't count, since the crystal absorbs at or near those wavelengths.", "Sunlight (AM1.5G) offers 30.2 mA/cm² above the band gap of 1.47 eV, of which a film 500 nm thick on a mirror, with no reflection at its front, absorbs 15.7. With only the radiative loss of a perfect absorber with that gap, a film's efficiency would be 16.7%.", "The remaining notes are on the crystal's structure and ground state.", "The crystal lies 29 meV per atom above another structure of this formula, one from the Materials Project in space group C2/c.", "At its size, the gap in r²SCAN+rVV10 is typically 20 to 40% too narrow, by our tests, and can be under half the real one."]}, "run_times": {"this_property": ["HSE06 single point with band energies (18 atoms, 32 k-points, bands at 3 k-points): 19 s on 32 vCPUs (AMD EPYC).", "r²SCAN+rVV10 single point with independent-particle optics (18 atoms, 40 k-points, 168 bands, k·p interpolation between the k-points): 1.7 min on 4 vCPUs (AMD EPYC).", "r²SCAN+rVV10 single point with independent-particle optics (18 atoms, 40 k-points, 1 k-point for the optics, 57 empty bands): 47 s on 4 vCPUs (AMD EPYC).", "Together these used 20 vCPU-minutes."]}}